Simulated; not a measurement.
{"formula": "La2Rh4AuAs3", "space_group": "P-4m2", "property": "electric field gradients and quadrupole couplings", "method": {"name": "r²SCAN", "program": "dft", "known_error": "These runs use's own PAW data, which differ from the ground state's."}, "notes": ["The gradients are for atoms at rest. Vzz is the tensor's principal value of largest size. A coupling is the size of eQVzz/h, for the isotope's tabulated quadrupole moment Q (Stone, IAEA, INDC(NDS)-0833, 2021). A site's number counts its element's sites in the structure's order.", "Spin–orbit coupling is left out, which can move the gradients at and beside Au. In our tests it moved some heavy elements' by next to nothing, and Bi's in Bi₂Se₃ by over half."], "values": {"sites": {"La": {"Vzz_1e21_V_per_m2": 2.93, "asymmetry": 0.19, "isotope": "139La", "quadrupole_coupling_size_MHz": 14.6, "highest_NQR_line_MHz": 3.12}, "Rh1": {"Vzz_1e21_V_per_m2": -3.06, "asymmetry": 0.0}, "Rh2": {"Vzz_1e21_V_per_m2": -1.44, "asymmetry": 0.0}, "Rh3": {"Vzz_1e21_V_per_m2": 5.1, "asymmetry": 0.33}, "Au": {"Vzz_1e21_V_per_m2": 3.4, "asymmetry": 0.0, "Vzz_axis": "along c", "isotope": "197Au", "quadrupole_coupling_size_MHz": 44.9, "highest_NQR_line_MHz": 22.5}, "As1": {"Vzz_1e21_V_per_m2": -5.01, "asymmetry": 0.0, "isotope": "75As", "quadrupole_coupling_size_MHz": 37.7, "highest_NQR_line_MHz": 18.8}, "As2": {"Vzz_1e21_V_per_m2": -6.79, "asymmetry": 0.21, "isotope": "75As", "quadrupole_coupling_size_MHz": 51.1, "highest_NQR_line_MHz": 25.7}}}, "structure": {"cell": {"a": 4.228, "c": 10.58}, "sites": [["La", "2g", 0, 0.5, 0.2579], ["Rh", "1a", 0, 0, 0], ["Rh", "1b", 0.5, 0.5, 0], ["Rh", "2g", 0, 0.5, 0.6482], ["Au", "1c", 0.5, 0.5, 0.5], ["As", "1d", 0, 0, 0.5], ["As", "2g", 0, 0.5, 0.8714]], "relaxed_in": "r²SCAN", "starting_structure": "a calculated one from the Alexandria database"}, "ground_state": {"method": "r²SCAN", "program": "dft", "energy_above_hull_meV_per_atom": 80, "magnetic_order": "none"}, "notes_on_the_results": {"notes": ["By Löwdin's projections in the DFT code, Au's d orbitals hold 9.64 electrons, and dxy + dx²−y² − (dxz + dyz)/2 − dz² is +0.02, with z along the axis of Vzz. These counts move charge from anions to cations, so they compare only between sites with like neighbours, and to about 0.03 electron. A positive imbalance makes Vzz more positive, but uneven p orbitals, which aren't counted, often outweigh it.", "The gradient at Au is less sure than the known error says. Those of linear gold(I) were 11 to 38% too small, and those of square-planar gold(III) up to 1.9 mm/s off, most of all where the measured one is near zero.", "At La, Rh1, Rh2, Rh3, As1 and As2, a coarser mesh of k-points may change the gradient by up to a quarter, or by 0.04 × 10²¹ V/m² where it is small."]}, "run_times": {"this_property": ["r²SCAN single point with electric field gradients (10 atoms, 2,250 k-points): 6.3 min on 4 vCPUs (Intel Xeon).", "r²SCAN single point with electric field gradients on a coarser k-mesh as a check (10 atoms, 968 k-points): 72 s on 4 vCPUs (Intel Xeon).", "r²SCAN single point (10 atoms, 486 k-points): 62 s on 4 vCPUs (AMD EPYC).", "Together these used 34 vCPU-minutes."]}}